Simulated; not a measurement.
{"formula": "Mn4CuZnN2", "space_group": "Amm2", "property": "magnetic ground state among collinear orders", "method": {"name": "r²SCAN", "program": "dft", "known_error": "On metals of V to Ni other than oxides and halides in our tests, it told rightly whether a magnet has a net moment or is an antiferromagnet in 82 of 96, made strong magnets' net moments 14% too large on average, and gave moments to 13 of 22 that have no magnetic order. Its competing phases and elements may have used any of our builds. Put on one zero, their energies agreed within 0.13 meV per atom in nine of ten, but about one magnetic run in fifty ended in another state."}, "notes": ["The moments are spins alone, and a site's is that within a sphere whose radius is about 0.4 of its atom's shortest bond.", "A label such as Mn2 counts that element's sites, in the structure's order.", "Plain r²SCAN's moments in the antiferromagnetic metals that we tested were about right where the measured ones are large, but 1 to 2 μB too high where those are about 2 μB or less. Plain r²SCAN also gives moments, small or large, to many metals that have no magnetic order.", "r²SCAN's large moments on Mn made several metals' volumes over 5% too large in our tests."], "caution": "Some of these results are doubtful; see the notes after them.", "structure": {"cell": {"a": 13.018, "b": 2.958, "c": 4.808}, "sites": [["Mn", "4c", 0.1577, 0, 0], ["Mn", "4c", 0.336, 0, 0.3287], ["Cu", "2a", 0, 0, 0.3413], ["Zn", "2b", 0.5, 0, 0.9829], ["N", "4c", 0.2477, 0, 0.6617]], "relaxed_in": "r²SCAN", "starting_structure": "a calculated one from the Open Quantum Materials Database"}, "values": {"magnetic_order": "antiferromagnetic", "kind_of_order_is_decided_in_this_method": true, "net_moment_μB_per_formula_unit": 0.0, "site_moments_μB": {"Mn2": [3.03, -3.03], "Mn1": [3.18, -3.18], "Zn": [0.05, -0.05]}, "list_of_orders": [{"order": "spins opposed in 2/3 of the Mn1–Mn2 pairs at 2.85 Å, none at 4.04 Å, none of the Mn1–Mn1 pairs at 4.11 Å and none of the Mn2–Mn2 pairs at 4.27 Å", "energy_meV_per_magnetic_atom": -244}, {"order": "spins opposed in 2/3 of the Mn1–Mn2 pairs at 2.85 Å, none at 4.04 Å, all of the Mn1–Mn1 pairs at 4.11 Å and none of the Mn2–Mn2 pairs at 4.27 Å", "energy_meV_per_magnetic_atom": -228}, {"order": "the ground state's order (spins opposed in 1/3 of the Mn1–Mn2 pairs at 2.85 Å, all at 4.04 Å, none of the Mn1–Mn1 pairs at 4.11 Å and none of the Mn2–Mn2 pairs at 4.27 Å)", "energy_meV_per_magnetic_atom": -226}, {"order": "parallel spins", "energy_meV_per_magnetic_atom": 0}]}, "ground_state": {"method": "r²SCAN", "program": "dft", "energy_above_hull_meV_per_atom": 71}, "notes_on_the_results": {"notes": ["By their coarse meshes of k-points, the list's energies can be several meV off.", "The crystal's relaxation began in space group P-6m2 with 8 atoms in the primitive cell, and didn't keep that symmetry.", "Spins are opposed in all of the Mn1–Mn2 pairs at 2.81 Å and in all of the Mn1–Mn1 pairs at 2.82 Å. The pairs that N bridges at over 140° are Mn–N–Mn at 3.98 Å (180°) and 4.08 Å (179°), all opposed.", "This is the lowest state found from 34 collinear starts. The list's distances and energies, per Mn, are from rougher runs with fewer k-points, on one structure from earlier in the search, far from the final one. With the two compared states relaxed and with the full k-points, this state lies 222 meV per Mn below parallel spins. The order that is lowest in the list ends 2.0 meV per Mn above this one. The list leaves out further states, from −225 up."]}}